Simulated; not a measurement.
{"material": "amorphous Er₂Mg₂O₅ on GaN", "family": "amorphous insulators on GaN and silicon carbide", "design": {"channel": "GaN", "host": "Mg", "guest": "Er", "share": 0.5, "nitrogen": 0}, "what": "one cell of amorphous Er₂Mg₂O₅", "formula": "Er24Mg24O60", "method": "Quenched from the melt with the learned potential PET-MAD, which also gave the vibrations, and relaxed with its cell in r²SCAN (our DFT code). The gap with vibrations is from one snapshot, so its difference from the gap at rest is noisy. A gap is at Γ. It passes over one filled level for every 20 anions, and up to as many empty ones that are spread over fewer than ten atoms. The optical permittivity is from r²SCAN in VASP.", "check_against_measurements": {"summary": "Barriers for holes were compared with 18 photoemission values from three groups, mostly of simple oxides on GaN. A change of insulator within one group's values was 0.63 eV off, against 1.03 eV for predicting no change, but among the metal oxides alone it was hardly better than predicting no change. Barriers for electrons failed the same check (1.6 eV off, no better than no change), and oxynitrides, the interface's own dipole and the other properties are unchecked.", "properties": {"barrier for holes": {"bar": "missed, with an error in a change of 0.63 eV, where 0.5 was allowed and predicting no change gives 1.03", "least_change_taken_as_resolved": "0.65 eV"}}, "failed": {"barrier for electrons": "an error in a change of 1.63 eV, against a bar of 0.50 and 1.60 for predicting no change"}}, "known_limit": "Against 12 measured cases on GaN and SiC, ten of this method's conduction edges were within about 0.8 eV, as often high as low. MgO's was about 3 eV too low, and that of an oxide of Al and Ti 1.5 eV too high. So a change in the barrier for electrons between insulators was no better than predicting none. Where our DFT code holds a lanthanide's 4f shell in the core, it uses pslibrary's PAW files with an added f projector. That projector was set by agreement with VASP, so a repeat in VASP isn't wholly independent.", "caveats": ["The learned potential treated Er as Y. DFT has Er with its 4f shell in the core, so the edges leave out any 4f levels.", "By our own rule, a cell is partly crystallised if its cations' strongest Bragg peak is over half a perfect crystal's. Glassy ones have 0.15 to 0.4 of it, and some lie between.", "The hybrid's gaps of these glasses can miss those of real films by about 2 eV either way. Silica's is 9.9 eV against a measured 8.9 (Afanas'ev and Stesmans, 2000), and MgO's barriers on GaN are 2.3 eV for holes and 0.1 for electrons, against a measured 1.2 and 2.8 (Supardan and colleagues, 2019)."], "quench_ps": 13.8, "partly_crystallised": false, "density_g_cm3": 6.601, "optical_permittivity_zz": 3.462, "gap_ev": {"r2scan": 3.888, "hse06": 4.84, "dielectric_dependent_pbe0": 5.93, "dielectric_dependent_pbe0_with_vibrations": 5.602}, "cations": {"Er": {"anions_around": 6.25, "median_bond_angstrom": 2.255}, "Mg": {"anions_around": 4.542, "median_bond_angstrom": 2.014}}, "largest_force_left_ev_angstrom": 0.051, "structure_from_learned_potential": {"lattice_angstrom": [[11.3, 0.0, 0.0], [0.0, 11.3, 0.0], [0.0, 0.0, 11.3]], "sites_fractional": [["O", 0.7987, 0.2984, 0.0437], ["Er", 0.2907, 0.3709, 0.5641], ["O", 0.0165, 0.027, 0.0553], ["O", 0.6717, 0.7905, 0.3176], ["Er", 0.6624, 0.1529, 0.9987], ["Er", 0.2488, 0.0946, 0.4202], ["O", 0.5408, 0.9271, 0.8385], ["Mg", 0.6952, 0.1771, 0.2939], ["Er", 0.5443, 0.5616, 0.5721], ["O", 0.3251, 0.9183, 0.9835], ["O", 0.0598, 0.2628, 0.1587], ["Mg", 0.5302, 0.1503, 0.4772], ["Er", 0.1563, 0.9531, 0.9179], ["Mg", 0.5881, 0.5974, 0.8647], ["O", 0.0764, 0.0382, 0.3397], ["O", 0.6289, 0.914, 0.6057], ["Er", 0.2738, 0.6474, 0.3875], ["Er", 0.5587, 0.3184, 0.7631], ["O", 0.1579, 0.7722, 0.2702], ["O", 0.146, 0.5959, 0.7781], ["O", 0.3092, 0.3329, 0.2176], ["O", 0.6402, 0.2861, 0.4117], ["O", 0.9113, 0.6847, 0.7279], ["O", 0.5732, 0.1606, 0.6423], ["O", 0.6775, 0.429, 0.6587], ["Er", 0.3372, 0.4973, 0.0984], ["Mg", 0.3054, 0.2836, 0.8744], ["Mg", 0.0928, 0.4793, 0.8938], ["O", 0.6958, 0.5553, 0.4487], ["O", 0.7558, 0.5078, 0.8937], ["O", 0.9164, 0.7103, 0.4788], ["O", 0.3716, 0.689, 0.0831], ["O", 0.1115, 0.8496, 0.7627], ["Er", 0.5477, 0.714, 0.18], ["Mg", 0.4099, 0.0381, 0.9031], ["Mg", 0.9628, 0.8654, 0.0871], ["Mg", 0.5353, 0.7895, 0.7151], ["O", 0.1654, 0.7492, 0.5144], ["O", 0.3864, 0.2414, 0.4533], ["O", 0.318, 0.0598, 0.2298], ["Mg", 0.7593, 0.9379, 0.2515], ["O", 0.0028, 0.5512, 0.0326], ["Er", 0.0464, 0.6092, 0.6039], ["Mg", 0.4465, 0.7961, 0.956], ["O", 0.322, 0.0169, 0.7556], ["O", 0.1925, 0.5411, 0.2264], ["O", 0.4761, 0.1958, 0.9016], ["O", 0.9025, 0.8253, 0.2441], ["Mg", 0.8275, 0.6231, 0.0032], ["Er", 0.8109, 0.6502, 0.3282], ["O", 0.4178, 0.4455, 0.6952], ["Mg", 0.491, 0.0536, 0.2056], ["Er", 0.0336, 0.8534, 0.398], ["Er", 0.6391, 0.4289, 0.0716], ["O", 0.1486, 0.0044, 0.5708], ["O", 0.8839, 0.2136, 0.5771], ["Er", 0.0344, 0.1928, 0.9552], ["Mg", 0.7976, 0.5505, 0.7236], ["O", 0.4106, 0.4985, 0.442], ["Er", 0.1242, 0.385, 0.3314], ["O", 0.7745, 0.5499, 0.1535], ["O", 0.5034, 0.9, 0.1272], ["Mg", 0.2439, 0.1939, 0.1415], ["Mg", 0.0016, 0.9638, 0.6877], ["O", 0.1124, 0.794, 0.0226], ["O", 0.4357, 0.6867, 0.8203], ["O", 0.2239, 0.1631, 0.9712], ["Mg", 0.8205, 0.3505, 0.8715], ["Er", 0.5261, 0.8696, 0.4374], ["O", 0.4088, 0.7709, 0.3158], ["O", 0.6276, 0.7118, 0.9935], ["Er", 0.7933, 0.3867, 0.4979], ["O", 0.8443, 0.0996, 0.3021], ["O", 0.1679, 0.5001, 0.4844], ["O", 0.7399, 0.9954, 0.0707], ["Er", 0.2655, 0.8591, 0.6346], ["Er", 0.4757, 0.3615, 0.3228], ["Mg", 0.9543, 0.1069, 0.454], ["Er", 0.3001, 0.8613, 0.1678], ["Er", 0.9222, 0.4128, 0.1434], ["Er", 0.7247, 0.8714, 0.9235], ["O", 0.5921, 0.0428, 0.3461], ["O", 0.7302, 0.2124, 0.8245], ["O", 0.8267, 0.9392, 0.7656], ["Mg", 0.321, 0.5567, 0.8064], ["Er", 0.7571, 0.0898, 0.6647], ["O", 0.4397, 0.7433, 0.5723], ["O", 0.9014, 0.9593, 0.5405], ["Mg", 0.9883, 0.1028, 0.2087], ["O", 0.9878, 0.3479, 0.8512], ["O", 0.9263, 0.4549, 0.6287], ["O", 0.662, 0.6726, 0.7093], ["O", 0.2582, 0.4399, 0.9331], ["Er", 0.8007, 0.8018, 0.6173], ["Mg", 0.0138, 0.3059, 0.6732], ["O", 0.5826, 0.2275, 0.1624], ["O", 0.1389, 0.2517, 0.4713], ["O", 0.0513, 0.0928, 0.7933], ["Mg", 0.1085, 0.6634, 0.1358], ["O", 0.3986, 0.996, 0.5196], ["O", 0.9276, 0.4381, 0.333], ["Mg", 0.0274, 0.727, 0.8574], ["Mg", 0.4856, 0.0187, 0.6791], ["Mg", 0.1948, 0.1171, 0.6968], ["O", 0.2063, 0.2852, 0.72], ["O", 0.5209, 0.4466, 0.929], ["O", 0.8836, 0.7758, 0.9639], ["O", 0.5133, 0.5057, 0.1917]]}, "structure_after_r2scan": {"lattice_angstrom": [[11.056, 0.301, 0.539], [0.301, 11.293, -0.09], [0.539, -0.09, 11.232]], "sites_fractional": [["O", 0.8477, 0.3169, 0.0334], ["Er", 0.2916, 0.3978, 0.5734], ["O", 0.0076, 0.0204, 0.0644], ["O", 0.6714, 0.788, 0.3229], ["Er", 0.6247, 0.1954, 0.989], ["Er", 0.2558, 0.1102, 0.4316], ["O", 0.5253, 0.9166, 0.8525], ["Mg", 0.7109, 0.1833, 0.2783], ["Er", 0.5461, 0.5686, 0.5707], ["O", 0.3044, 0.915, 0.0161], ["O", 0.0717, 0.2556, 0.1665], ["Mg", 0.5296, 0.1593, 0.477], ["Er", 0.1491, 0.936, 0.9214], ["Mg", 0.5849, 0.5857, 0.8684], ["O", 0.1101, 0.0213, 0.3352], ["O", 0.6267, 0.9147, 0.6087], ["Er", 0.2811, 0.6472, 0.3776], ["Er", 0.5587, 0.3228, 0.7527], ["O", 0.1653, 0.7648, 0.2714], ["O", 0.1771, 0.5369, 0.7093], ["O", 0.3178, 0.3423, 0.2115], ["O", 0.6398, 0.2884, 0.4084], ["O", 0.9079, 0.678, 0.7365], ["O", 0.5706, 0.1614, 0.6425], ["O", 0.6761, 0.4324, 0.6479], ["Er", 0.3527, 0.4811, 0.0801], ["Mg", 0.3039, 0.274, 0.8704], ["Mg", 0.0977, 0.4588, 0.8474], ["O", 0.6957, 0.5534, 0.4369], ["O", 0.7509, 0.5019, 0.8831], ["O", 0.9113, 0.714, 0.4853], ["O", 0.3468, 0.6751, 0.1099], ["O", 0.1064, 0.83, 0.7627], ["Er", 0.5539, 0.7061, 0.196], ["Mg", 0.3864, 0.0329, 0.9196], ["Mg", 0.9505, 0.8587, 0.0976], ["Mg", 0.5195, 0.7871, 0.7337], ["O", 0.1669, 0.749, 0.51], ["O", 0.3804, 0.2568, 0.4481], ["O", 0.3486, 0.0749, 0.2356], ["Mg", 0.7703, 0.9428, 0.3179], ["O", 0.9872, 0.5564, 0.9595], ["Er", 0.0445, 0.6086, 0.5915], ["Mg", 0.4302, 0.7815, 0.9817], ["O", 0.3101, 0.989, 0.7695], ["O", 0.1415, 0.5161, 0.1729], ["O", 0.4649, 0.1869, 0.8955], ["O", 0.9082, 0.8323, 0.2656], ["Mg", 0.8114, 0.6322, 0.9816], ["Er", 0.8232, 0.648, 0.3313], ["O", 0.4301, 0.4532, 0.6873], ["Mg", 0.5279, 0.0224, 0.1968], ["Er", 0.0338, 0.8507, 0.4043], ["Er", 0.6676, 0.4444, 0.077], ["O", 0.1438, 0.0165, 0.5799], ["O", 0.8682, 0.2153, 0.5759], ["Er", 0.0215, 0.1898, 0.9704], ["Mg", 0.7947, 0.5461, 0.7124], ["O", 0.4165, 0.5122, 0.4462], ["Er", 0.1179, 0.3852, 0.3224], ["O", 0.7906, 0.5682, 0.149], ["O", 0.5009, 0.8723, 0.1224], ["Mg", 0.2553, 0.1976, 0.1396], ["Mg", 0.9934, 0.9596, 0.7058], ["O", 0.0938, 0.7784, 0.0096], ["O", 0.4275, 0.6738, 0.8419], ["O", 0.2233, 0.1555, 0.9713], ["Mg", 0.8384, 0.3484, 0.8599], ["Er", 0.5275, 0.8712, 0.4526], ["O", 0.4085, 0.7865, 0.3341], ["O", 0.6224, 0.6945, 0.9991], ["Er", 0.7907, 0.3841, 0.4809], ["O", 0.8587, 0.0993, 0.3216], ["O", 0.1706, 0.5032, 0.4549], ["O", 0.6678, 0.0386, 0.0719], ["Er", 0.2572, 0.8606, 0.6283], ["Er", 0.482, 0.3682, 0.3178], ["Mg", 0.9733, 0.1083, 0.4658], ["Er", 0.3009, 0.8883, 0.2032], ["Er", 0.9625, 0.4499, 0.1213], ["Er", 0.688, 0.8865, 0.9511], ["O", 0.6087, 0.0403, 0.3442], ["O", 0.7263, 0.2256, 0.8209], ["O", 0.806, 0.9421, 0.7803], ["Mg", 0.3214, 0.5536, 0.7989], ["Er", 0.7527, 0.09, 0.6679], ["O", 0.4374, 0.7534, 0.5885], ["O", 0.9034, 0.9606, 0.5518], ["Mg", 0.0088, 0.0971, 0.2196], ["O", 0.0092, 0.3188, 0.8121], ["O", 0.9248, 0.4591, 0.603], ["O", 0.6573, 0.6717, 0.7061], ["O", 0.2579, 0.4384, 0.9223], ["Er", 0.7954, 0.8039, 0.6386], ["Mg", 0.003, 0.3047, 0.631], ["O", 0.613, 0.2787, 0.1651], ["O", 0.1069, 0.2505, 0.4726], ["O", 0.0472, 0.0726, 0.8188], ["Mg", 0.1623, 0.6774, 0.121], ["O", 0.3993, 0.0123, 0.5245], ["O", 0.9254, 0.451, 0.3222], ["Mg", 0.0048, 0.7212, 0.8728], ["Mg", 0.4773, 0.0233, 0.6866], ["Mg", 0.1921, 0.1122, 0.7168], ["O", 0.2635, 0.2607, 0.706], ["O", 0.5288, 0.4234, 0.947], ["O", 0.8543, 0.7944, 0.9814], ["O", 0.5135, 0.5156, 0.1922]]}, "run_times": ["r²SCAN and HSE06 on the channel's crystal in our DFT code (4 atoms): 11 s on 16 vCPUs (Intel Xeon).", "melt, quench and vibrations of the glass with PET-MAD, 6 runs (108 atoms): 2,392 to 3,002 s each on 4 vCPUs (AMD EPYC).", "r²SCAN relaxation of the glass in our DFT code, 6 runs (108 atoms): 88 to 420 s each on 16 vCPUs (AMD EPYC, Intel Xeon).", "levels of the glass in our DFT code, once with HSE06 and twice with dielectric-dependent PBE0, 6 runs (108 atoms): 273 to 500 s each on 16 vCPUs (AMD EPYC, Intel Xeon).", "melt and quench of the insulator on the channel with PET-MAD, 10 runs (294 atoms): 1,045 to 2,207 s each on 16 vCPUs (AMD EPYC).", "r²SCAN relaxation of the stack in our DFT code, 10 runs (384 atoms): 454 to 1,208 s each on 16 vCPUs (AMD EPYC, Intel Xeon)."]}